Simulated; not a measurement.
{"formula": "FePt9Zn2", "space_group": "P4/mmm", "property": "magnetic ground state among collinear orders", "method": {"name": "r²SCAN", "program": "dft", "known_error": "On metals of V to Ni other than oxides and halides in our tests, it told rightly whether a magnet has a net moment or is an antiferromagnet in 82 of 96, made strong magnets' net moments 14% too large on average, and gave moments to 13 of 22 that have no magnetic order. Its competing phases and elements may have used any of our builds. Put on one zero, their energies agreed within 0.13 meV per atom in nine of ten, but about one magnetic run in fifty ended in another state."}, "notes": ["The moments are spins alone, and a site's is that within a sphere whose radius is about 0.4 of its atom's shortest bond.", "A label such as Pt1 counts that element's sites, in the structure's order.", "The values with spin–orbit coupling rest on a further run, with no atom moved and the spins started along c. All the others leave it out.", "Plain r²SCAN's moments in the antiferromagnetic metals that we tested were about right where the measured ones are large, but 1 to 2 μB too high where those are about 2 μB or less. Plain r²SCAN also gives moments, small or large, to many metals that have no magnetic order."], "caution": "Some of these results are doubtful; see the notes after them.", "values": {"magnetic_order": "antiferromagnetic", "kind_of_order_is_decided_in_this_method": false, "net_moment_μB_per_formula_unit": 0.0, "site_moments_μB": {"Fe": [3.54, -3.54], "Pt1": [0.28, -0.28], "Pt3": [0.06, -0.06], "Pt4": [0.22, -0.22]}, "with_spin_orbit": {"sizes_of_spin_moments_μB": {"Fe": 3.52, "Pt": {"from": 0.0, "to": 0.27}}}, "without_it_on_the_same_k_points": {"sizes_of_spin_moments_μB": {"Fe": 3.54, "Pt": {"from": 0.0, "to": 0.27}}}, "list_of_orders": [{"order": "parallel spins", "energy_meV_per_magnetic_atom": 0}, {"order": "the ground state's order (spins opposed in none of the Fe–Fe pairs at 3.90 Å and all at 11.64 Å)", "energy_meV_per_magnetic_atom": 7.6}, {"order": "spins opposed in half of the Fe–Fe pairs at 3.90 Å and none at 11.64 Å", "energy_meV_per_magnetic_atom": 24}, {"order": "spins opposed in half of the Fe–Fe pairs at 3.90 Å and all at 11.64 Å", "energy_meV_per_magnetic_atom": 25}, {"order": "spins opposed in all of the Fe–Fe pairs at 3.90 Å and all at 11.64 Å", "energy_meV_per_magnetic_atom": 34}]}, "structure": {"cell": {"a": 3.895, "c": 11.642}, "sites": [["Fe", "1a", 0, 0, 0], ["Pt", "1c", 0.5, 0.5, 0], ["Pt", "2e", 0, 0.5, 0.5], ["Pt", "2h", 0.5, 0.5, 0.3325], ["Pt", "4i", 0, 0.5, 0.1642], ["Zn", "2g", 0, 0, 0.3343]], "relaxed_in": "r²SCAN", "starting_structure": "a calculated one from the Alexandria database"}, "ground_state": {"method": "r²SCAN", "program": "dft", "energy_above_hull_meV_per_atom": 0}, "notes_on_the_results": {"notes": ["By their coarse meshes of k-points, the list's energies can be several meV off.", "The magnetic order is undecided, since the lowest states are too close to rank with confidence. One of them has a net moment of 4.4 μB per formula unit, and the values are for another. Spins are parallel out to 11.02 Å, and opposed in all of the Fe–Fe pairs at 11.64 Å and in none at 11.69 Å. The spins form alternating (001) layers, 11.6 Å apart.", "This is the lowest state found from eight collinear starts. The list's distances and energies, per Fe, are from rougher runs with fewer k-points, on the structure relaxed from parallel spins. With the full k-points, and relaxed only where that promised a gain, this state lies 3.9 meV per Fe below parallel spins. Relaxing this order promised next to no gain, so its structure is the one to which the parallel start relaxed. The list leaves out further states, from +40 up."]}}